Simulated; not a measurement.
{"series": "Core levels after adsorption of compounds of Al on amorphous SiO₂ with 4.1 OH per nm²", "what_changes": "the ligands", "about": "These values are gathered from the members' own records, and the series may have further members that aren't given here. A pair of members is compared in the methods that have both. The methods disagree on it if two put it in opposite orders, each by more than any stated margin, and it's otherwise too close to tell if one is within that margin. Signs are counted likewise. A percentage is null where the mean size is within the margin. Agreement between methods doesn't show that they're right.", "quantities": [{"quantity": "Al 2p3/2 binding energy from the clean face's vacuum level, in eV", "methods_and_checks": ["Plane-wave PAW DFT in VASP 6.6.1, as the difference of total energies with and without a core hole, corrected on a surface for the hole's periodic images. Each functional takes the same structure, which r²SCAN+rVV10 in our DFT code relaxed, mostly from a learned potential's proposal. Each element's binding energies are tied to one measured line, so the functionals' agreement on their size shows little, and it's their changes between members that test them. The runs have a frozen core, and on our test molecules r²SCAN's 2p shifts of Al, Si, P and S were on average 6 to 7% larger than all-electron PySCF's, by up to 0.6 eV, and some metals' were off by as large a share or more. A small shift whose initial- and final-state parts nearly cancel can be off by a larger one. A member with unlike atoms of an element gives the sort that its note names. Unless the quantity names an element, that atom can be of another element from one member to the next, as the one that binds comes first. Outside metals each face has its own zero, its vacuum level, so a change of binding energy between faces includes that of their potentials, and spectra wouldn't show it as it stands. Members can differ in their site and coverage, and their own records have the known errors."], "members": [{"member": "AlCl3", "note": "2p3/2 of Al in AlCl3, bonded to 3 Cl, and to O of the surface; its sort is unchecked against measurements", "r²SCAN": 81.13, "HSE06": 81.1, "PBEsol": 80.87}, {"member": "AlMeCl2", "note": "2p3/2 of Al in AlMeCl2, bonded to C and 2 Cl, and to O of the surface; its sort is unchecked against measurements", "r²SCAN": 80.19, "HSE06": 80.16, "PBEsol": 80.01}, {"member": "AlHMe2", "note": "2p3/2 of Al in AlHMe2, bonded to H and 2 C, and to O of the surface; its sort is unchecked against measurements", "r²SCAN": 78.17, "HSE06": 78.12, "PBEsol": 78.09}, {"member": "AlMe2Cl", "note": "2p3/2 of Al in AlMe2Cl, bonded to 2 C and Cl, and to O of the surface; its sort is unchecked against measurements", "r²SCAN": 78.85, "HSE06": 78.81, "PBEsol": 78.72}, {"member": "AlMe3", "note": "2p3/2 of Al in AlMe3, bonded to 3 C, and to O of the surface; its sort is unchecked against measurements", "r²SCAN": 77.7, "HSE06": 77.64, "PBEsol": 77.61}, {"member": "AlMe2(OiPr)", "note": "2p3/2 of Al in AlMe2(OiPr), bonded to O and 2 C, and to O of the surface; its sort is unchecked against measurements", "r²SCAN": 79.18, "HSE06": 79.14, "PBEsol": 79.04}, {"member": "AlEt3", "note": "2p3/2 of Al in AlEt3, bonded to 3 C, and to O of the surface; its sort is unchecked against measurements", "r²SCAN": 77.69, "HSE06": 77.64, "PBEsol": 77.59}, {"member": "Al(NMe2)3", "note": "2p3/2 of Al in Al(NMe2)3, bonded to 3 N, and to O of the surface; its sort is unchecked against measurements", "r²SCAN": 79.4, "HSE06": 79.38, "PBEsol": 79.2}], "agreement": {"margin": 0.1, "all methods": {"on_each_member's_sign": {"agree": 8, "disagree": 0}, "on_each_pair's_order": {"agree": 27, "disagree": 0, "too_close_to_tell": 1}}, "HSE06 against r²SCAN": {"on_each_member's_sign": {"agree": 8, "disagree": 0}, "on_each_pair's_order": {"agree": 27, "disagree": 0, "too_close_to_tell": 1}, "mean_difference": -0.04, "mean_absolute_difference_as_percent_of_the_mean_size": 0.1, "mean_absolute_difference_in_changes_between_members_as_percent_of_their_mean_size": 1.1}, "PBEsol against r²SCAN": {"on_each_member's_sign": {"agree": 8, "disagree": 0}, "on_each_pair's_order": {"agree": 27, "disagree": 0, "too_close_to_tell": 1}, "mean_difference": -0.147, "mean_absolute_difference_as_percent_of_the_mean_size": 0.2, "mean_absolute_difference_in_changes_between_members_as_percent_of_their_mean_size": 5.1}}}, {"quantity": "shift of the named atom's line from the free molecule's, in eV", "methods_and_checks": ["Plane-wave PAW DFT in VASP 6.6.1, as the difference of total energies with and without a core hole, corrected on a surface for the hole's periodic images. Each functional takes the same structure, which r²SCAN+rVV10 in our DFT code relaxed, mostly from a learned potential's proposal. Each element's binding energies are tied to one measured line, so the functionals' agreement on their size shows little, and it's their changes between members that test them. The runs have a frozen core, and on our test molecules r²SCAN's 2p shifts of Al, Si, P and S were on average 6 to 7% larger than all-electron PySCF's, by up to 0.6 eV, and some metals' were off by as large a share or more. A small shift whose initial- and final-state parts nearly cancel can be off by a larger one. A member with unlike atoms of an element gives the sort that its note names. Unless the quantity names an element, that atom can be of another element from one member to the next, as the one that binds comes first. Outside metals each face has its own zero, its vacuum level, so a change of binding energy between faces includes that of their potentials, and spectra wouldn't show it as it stands. Members can differ in their site and coverage, and their own records have the known errors."], "members": [{"member": "AlCl3", "note": "2p3/2 of Al in AlCl3, bonded to 3 Cl, and to O of the surface; counted from free AlCl3's Al bonded to 3 Cl; its sort is unchecked against measurements", "r²SCAN": -1.51, "HSE06": -1.54, "PBEsol": -1.54}, {"member": "AlMeCl2", "note": "2p3/2 of Al in AlMeCl2, bonded to C and 2 Cl, and to O of the surface; counted from free AlMeCl2's Al bonded to C and 2 Cl; its sort is unchecked against measurements", "r²SCAN": -1.35, "HSE06": -1.38, "PBEsol": -1.38}, {"member": "AlHMe2", "note": "2p3/2 of Al in AlHMe2, bonded to H and 2 C, and to O of the surface; counted from free AlHMe2's Al bonded to H and 2 C; its sort is unchecked against measurements", "r²SCAN": -1.63, "HSE06": -1.64, "PBEsol": -1.69}, {"member": "AlMe2Cl", "note": "2p3/2 of Al in AlMe2Cl, bonded to 2 C and Cl, and to O of the surface; counted from free AlMe2Cl's Al bonded to 2 C and Cl; its sort is unchecked against measurements", "r²SCAN": -1.6, "HSE06": -1.62, "PBEsol": -1.65}, {"member": "AlMe3", "note": "2p3/2 of Al in AlMe3, bonded to 3 C, and to O of the surface; counted from free AlMe3's Al bonded to 3 C; its sort is unchecked against measurements", "r²SCAN": -1.64, "HSE06": -1.66, "PBEsol": -1.7}, {"member": "AlMe2(OiPr)", "note": "2p3/2 of Al in AlMe2(OiPr), bonded to O and 2 C, and to O of the surface; counted from free AlMe2(OiPr)'s Al bonded to O and 2 C; its sort is unchecked against measurements", "r²SCAN": -0.26, "HSE06": -0.29, "PBEsol": -0.33}, {"member": "AlEt3", "note": "2p3/2 of Al in AlEt3, bonded to 3 C, and to O of the surface; counted from free AlEt3's Al bonded to 3 C; its sort is unchecked against measurements", "r²SCAN": -1.21, "HSE06": -1.24, "PBEsol": -1.28}, {"member": "Al(NMe2)3", "note": "2p3/2 of Al in Al(NMe2)3, bonded to 3 N, and to O of the surface; counted from free Al(NMe2)3's Al bonded to 3 N; its sort is unchecked against measurements", "r²SCAN": 0.73, "HSE06": 0.69, "PBEsol": 0.64}], "agreement": {"margin": 0.1, "all methods": {"on_each_member's_sign": {"agree": 8, "disagree": 0}, "on_each_pair's_order": {"agree": 22, "disagree": 0, "too_close_to_tell": 6}}, "HSE06 against r²SCAN": {"on_each_member's_sign": {"agree": 8, "disagree": 0}, "on_each_pair's_order": {"agree": 23, "disagree": 0, "too_close_to_tell": 5}, "mean_difference": -0.0262, "mean_absolute_difference_as_percent_of_the_mean_size": 2.1, "mean_absolute_difference_in_changes_between_members_as_percent_of_their_mean_size": 1.2}, "PBEsol against r²SCAN": {"on_each_member's_sign": {"agree": 8, "disagree": 0}, "on_each_pair's_order": {"agree": 23, "disagree": 0, "too_close_to_tell": 5}, "mean_difference": -0.0575, "mean_absolute_difference_as_percent_of_the_mean_size": 4.6, "mean_absolute_difference_in_changes_between_members_as_percent_of_their_mean_size": 2.7}}}, {"quantity": "Cl 2p3/2 binding energy from the clean face's vacuum level, in eV", "methods_and_checks": ["Plane-wave PAW DFT in VASP 6.6.1, as the difference of total energies with and without a core hole, corrected on a surface for the hole's periodic images. Each functional takes the same structure, which r²SCAN+rVV10 in our DFT code relaxed, mostly from a learned potential's proposal. Each element's binding energies are tied to one measured line, so the functionals' agreement on their size shows little, and it's their changes between members that test them. The runs have a frozen core, and on our test molecules r²SCAN's 2p shifts of Al, Si, P and S were on average 6 to 7% larger than all-electron PySCF's, by up to 0.6 eV, and some metals' were off by as large a share or more. A small shift whose initial- and final-state parts nearly cancel can be off by a larger one. A member with unlike atoms of an element gives the sort that its note names. Unless the quantity names an element, that atom can be of another element from one member to the next, as the one that binds comes first. Outside metals each face has its own zero, its vacuum level, so a change of binding energy between faces includes that of their potentials, and spectra wouldn't show it as it stands. Members can differ in their site and coverage, and their own records have the known errors."], "members": [{"member": "AlCl3", "note": "2p3/2 of Cl in AlCl3, bonded to Al; its sort is unchecked against measurements", "r²SCAN": 205.11, "HSE06": 205.11, "PBEsol": 205.13}, {"member": "AlMeCl2", "note": "2p3/2 of Cl in AlMeCl2, bonded to Al; its sort is unchecked against measurements", "r²SCAN": 204.83, "HSE06": 204.82, "PBEsol": 204.86}, {"member": "AlMe2Cl", "note": "2p3/2 of Cl in AlMe2Cl, bonded to Al; its sort is unchecked against measurements", "r²SCAN": 204.29, "HSE06": 204.26, "PBEsol": 204.29}], "agreement": {"margin": 0.1, "all methods": {"on_each_member's_sign": {"agree": 3, "disagree": 0}, "on_each_pair's_order": {"agree": 3, "disagree": 0}}, "HSE06 against r²SCAN": {"on_each_member's_sign": {"agree": 3, "disagree": 0}, "on_each_pair's_order": {"agree": 3, "disagree": 0}, "mean_difference": -0.0133, "mean_absolute_difference_as_percent_of_the_mean_size": 0.0, "mean_absolute_difference_in_changes_between_members_as_percent_of_their_mean_size": 3.7}, "PBEsol against r²SCAN": {"on_each_member's_sign": {"agree": 3, "disagree": 0}, "on_each_pair's_order": {"agree": 3, "disagree": 0}, "mean_difference": 0.0167, "mean_absolute_difference_as_percent_of_the_mean_size": 0.0, "mean_absolute_difference_in_changes_between_members_as_percent_of_their_mean_size": 3.7}}}, {"quantity": "shift from the substrate's own line, of a surface atom that the species has changed, in eV", "methods_and_checks": ["Plane-wave PAW DFT in VASP 6.6.1, as the difference of total energies with and without a core hole, corrected on a surface for the hole's periodic images. Each functional takes the same structure, which r²SCAN+rVV10 in our DFT code relaxed, mostly from a learned potential's proposal. Each element's binding energies are tied to one measured line, so the functionals' agreement on their size shows little, and it's their changes between members that test them. The runs have a frozen core, and on our test molecules r²SCAN's 2p shifts of Al, Si, P and S were on average 6 to 7% larger than all-electron PySCF's, by up to 0.6 eV, and some metals' were off by as large a share or more. A small shift whose initial- and final-state parts nearly cancel can be off by a larger one. A member with unlike atoms of an element gives the sort that its note names. Unless the quantity names an element, that atom can be of another element from one member to the next, as the one that binds comes first. Outside metals each face has its own zero, its vacuum level, so a change of binding energy between faces includes that of their potentials, and spectra wouldn't show it as it stands. Members can differ in their site and coverage, and their own records have the known errors."], "members": [{"member": "AlCl3", "note": "1s of surface O bonded to H and Si, and to Al of the species; its sort is unchecked against measurements", "r²SCAN": 1.26, "HSE06": 1.28, "PBEsol": 1.22}, {"member": "AlMeCl2", "note": "1s of surface O bonded to H and Si, and to Al of the species; its sort is unchecked against measurements", "r²SCAN": 1.06, "HSE06": 1.08, "PBEsol": 1.03}, {"member": "AlHMe2", "note": "1s of surface O bonded to H and Si, and to Al of the species; its sort is unchecked against measurements", "r²SCAN": 0.68, "HSE06": 0.71, "PBEsol": 0.66}, {"member": "AlMe2Cl", "note": "1s of surface O bonded to H and Si, and to Al of the species; its sort is unchecked against measurements", "r²SCAN": 0.77, "HSE06": 0.79, "PBEsol": 0.74}, {"member": "AlMe3", "note": "1s of surface O bonded to H and Si, and to Al of the species; its sort is unchecked against measurements", "r²SCAN": 0.54, "HSE06": 0.55, "PBEsol": 0.51}, {"member": "AlMe2(OiPr)", "note": "2p3/2 of surface Si bonded to 4 O, and to O of the species; its sort is unchecked against measurements", "r²SCAN": 0.44, "HSE06": 0.45, "PBEsol": 0.42}, {"member": "AlEt3", "note": "1s of surface O bonded to H and Si, and to Al of the species; its sort is unchecked against measurements", "r²SCAN": 1.16, "HSE06": 1.17, "PBEsol": 1.05}, {"member": "Al(NMe2)3", "note": "2p3/2 of surface Si bonded to 4 O, and to N of the species; its sort is unchecked against measurements", "r²SCAN": -0.2, "HSE06": -0.17, "PBEsol": -0.21}], "agreement": {"margin": 0.1, "all methods": {"on_each_member's_sign": {"agree": 8, "disagree": 0}, "on_each_pair's_order": {"agree": 24, "disagree": 0, "too_close_to_tell": 4}}, "HSE06 against r²SCAN": {"on_each_member's_sign": {"agree": 8, "disagree": 0}, "on_each_pair's_order": {"agree": 24, "disagree": 0, "too_close_to_tell": 4}, "mean_difference": 0.0187, "mean_absolute_difference_as_percent_of_the_mean_size": 2.5, "mean_absolute_difference_in_changes_between_members_as_percent_of_their_mean_size": 1.7}, "PBEsol against r²SCAN": {"on_each_member's_sign": {"agree": 8, "disagree": 0}, "on_each_pair's_order": {"agree": 24, "disagree": 0, "too_close_to_tell": 4}, "mean_difference": -0.0363, "mean_absolute_difference_as_percent_of_the_mean_size": 4.7, "mean_absolute_difference_in_changes_between_members_as_percent_of_their_mean_size": 5.4}}}, {"quantity": "C 1s binding energy from the clean face's vacuum level, in eV", "methods_and_checks": ["Plane-wave PAW DFT in VASP 6.6.1, as the difference of total energies with and without a core hole, corrected on a surface for the hole's periodic images. Each functional takes the same structure, which r²SCAN+rVV10 in our DFT code relaxed, mostly from a learned potential's proposal. Each element's binding energies are tied to one measured line, so the functionals' agreement on their size shows little, and it's their changes between members that test them. The runs have a frozen core, and on our test molecules r²SCAN's 2p shifts of Al, Si, P and S were on average 6 to 7% larger than all-electron PySCF's, by up to 0.6 eV, and some metals' were off by as large a share or more. A small shift whose initial- and final-state parts nearly cancel can be off by a larger one. A member with unlike atoms of an element gives the sort that its note names. Unless the quantity names an element, that atom can be of another element from one member to the next, as the one that binds comes first. Outside metals each face has its own zero, its vacuum level, so a change of binding energy between faces includes that of their potentials, and spectra wouldn't show it as it stands. Members can differ in their site and coverage, and their own records have the known errors."], "members": [{"member": "AlMeCl2", "note": "1s of C in AlMeCl2, bonded to 3 H and Al; its sort is unchecked against measurements", "r²SCAN": 289.05, "HSE06": 289.09, "PBEsol": 289.13}, {"member": "AlHMe2", "note": "1s of C in AlHMe2, bonded to 3 H and Al; its sort is unchecked against measurements", "r²SCAN": 288.35, "HSE06": 288.38, "PBEsol": 288.44}, {"member": "AlMe2Cl", "note": "1s of C in AlMe2Cl, bonded to 3 H and Al; its sort is unchecked against measurements", "r²SCAN": 288.5, "HSE06": 288.54, "PBEsol": 288.59}, {"member": "AlMe3", "note": "1s of C in AlMe3, bonded to 3 H and Al; the mean of 2 at 288.09 and 1 at 288.65 in r²SCAN; its sort is unchecked against measurements", "r²SCAN": 288.28, "HSE06": 288.31, "PBEsol": 288.35}, {"member": "AlMe2(OiPr)", "note": "1s of C in AlMe2(OiPr), bonded to 3 H and Al; its sort is unchecked against measurements", "r²SCAN": 288.9, "HSE06": 288.94, "PBEsol": 288.95}, {"member": "AlEt3", "note": "1s of C in AlEt3, bonded to 2 H, C and Al; its sort is unchecked against measurements", "r²SCAN": 288.39, "HSE06": 288.43, "PBEsol": 288.47}, {"member": "Al(NMe2)3", "note": "1s of C in Al(NMe2)3, bonded to 3 H and N; its sort is unchecked against measurements", "r²SCAN": 290.98, "HSE06": 291.02, "PBEsol": 290.91}], "agreement": {"margin": 0.1, "all methods": {"on_each_member's_sign": {"agree": 7, "disagree": 0}, "on_each_pair's_order": {"agree": 19, "disagree": 0, "too_close_to_tell": 2}}, "HSE06 against r²SCAN": {"on_each_member's_sign": {"agree": 7, "disagree": 0}, "on_each_pair's_order": {"agree": 19, "disagree": 0, "too_close_to_tell": 2}, "mean_difference": 0.0371, "mean_absolute_difference_as_percent_of_the_mean_size": 0.0, "mean_absolute_difference_in_changes_between_members_as_percent_of_their_mean_size": 0.5}, "PBEsol against r²SCAN": {"on_each_member's_sign": {"agree": 7, "disagree": 0}, "on_each_pair's_order": {"agree": 19, "disagree": 0, "too_close_to_tell": 2}, "mean_difference": 0.0557, "mean_absolute_difference_as_percent_of_the_mean_size": 0.0, "mean_absolute_difference_in_changes_between_members_as_percent_of_their_mean_size": 5.7}}}]}